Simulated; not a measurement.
{"material": "amorphous Zr₀.₇Hf₀.₃O₁.₂₂N₀.₅₂ on 4H-SiC", "family": "amorphous insulators on GaN and silicon carbide", "design": {"channel": "4H-SiC", "host": "Zr", "guest": "Hf", "share": 0.3, "nitrogen": 0.3}, "what": "band alignment of amorphous Zr₀.₇Hf₀.₃O₁.₂₂N₀.₅₂ on 4H-SiC(0001)", "method": "The line-up is the mean of 10 stacks in r²SCAN, and the insulator's edges are the median of 6 vibrating cells in dielectric-dependent PBE0. All were quenched with the learned potential PET-MAD. The channel's edges are HSE06's, with spin–orbit coupling. The code is our DFT code, but for the channel's lattice and spin–orbit shift and the permittivity, which are VASP's. The interfaces are abrupt, with no interlayer. A stack has a gap if r²SCAN gives it over 0.3 eV at its one k-point. The others are averaged in, and the barriers are unsound if they are the majority. The optical permittivity is from r²SCAN in VASP.", "check_against_measurements": {"summary": "Barriers for holes were compared with 18 photoemission values from three groups, mostly of simple oxides on GaN. A change of insulator within one group's values was 0.63 eV off, against 1.03 eV for predicting no change, but among the metal oxides alone it was hardly better than predicting no change. Barriers for electrons failed the same check (1.6 eV off, no better than no change), and oxynitrides, the interface's own dipole and the other properties are unchecked.", "properties": {"barrier for holes": {"bar": "missed, with an error in a change of 0.63 eV, where 0.5 was allowed and predicting no change gives 1.03", "least_change_taken_as_resolved": "0.65 eV"}}, "failed": {"barrier for electrons": "an error in a change of 1.63 eV, against a bar of 0.50 and 1.60 for predicting no change"}}, "known_limit": "Against 12 measured cases on GaN and SiC, ten of this method's conduction edges were within about 0.8 eV, as often high as low. MgO's was about 3 eV too low, and that of an oxide of Al and Ti 1.5 eV too high. So a change in the barrier for electrons between insulators was no better than predicting none.", "caveats": ["By our own rule, a cell is partly crystallised if its cations' strongest Bragg peak is over half a perfect crystal's. Glassy ones have 0.15 to 0.4 of it, and some lie between.", "The hybrid's gaps of these glasses can miss those of real films by about 2 eV either way. Silica's is 9.9 eV against a measured 8.9 (Afanas'ev and Stesmans, 2000), and MgO's barriers on GaN are 2.3 eV for holes and 0.1 for electrons, against a measured 1.2 and 2.8 (Supardan and colleagues, 2019)."], "percent_of_stacks_with_a_gap": 100.0, "channel_gap_ev": 3.137, "values": {"electron_barrier_ev": -0.319, "hole_barrier_ev": 1.01, "insulator_gap_ev": 3.828, "density_g_cm3": 6.659, "optical_permittivity": 5.529}, "standard_errors_of_sampling": {"electron_barrier_ev": 0.118, "hole_barrier_ev": 0.104, "insulator_gap_ev": 0.061, "density_g_cm3": 0.056, "optical_permittivity": 0.054}, "partly_crystallised_but_counted_with_the_rest": {"stacks": "2 of 10", "cells_of_the_glass": "0 of 6"}, "definitions": "The barrier for holes is the channel's valence edge less the insulator's, and that for electrons is the insulator's conduction edge less the channel's. By our own rule, the glass's valence edge passes over one filled level for every 20 anions, which in oxides usually puts it 0.2 to 0.7 eV under the highest, and with nitrogen can put it further. Its conduction edge passes over up to as many empty levels that are spread over fewer than ten atoms.", "run_times": ["r²SCAN and HSE06 on the channel's crystal in our DFT code (8 atoms): 8 s on 16 vCPUs (Intel Xeon).", "melt, quench and vibrations of the glass with PET-MAD, 6 runs (101 atoms): 1,932 to 2,300 s each on 4 vCPUs (AMD EPYC).", "r²SCAN relaxation of the glass in our DFT code, 6 runs (101 atoms): 90 to 422 s each on 16 vCPUs (AMD EPYC, Intel Xeon).", "levels of the glass in our DFT code, once with HSE06 and twice with dielectric-dependent PBE0, 6 runs (101 atoms): 323 to 860 s each on 16 vCPUs (AMD EPYC, Intel Xeon).", "melt and quench of the insulator on the channel with PET-MAD, 10 runs (277 atoms): 632 to 1,728 s each on 16 vCPUs (AMD EPYC, Intel Xeon).", "r²SCAN relaxation of the stack in our DFT code, 10 runs (373 atoms): 204 to 708 s each on 16 vCPUs (AMD EPYC, Intel Xeon)."]}